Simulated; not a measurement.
{"formula": "RuRhSn4", "space_group": "I4/mcm", "property": "orbital make-up of the electronic states", "method": {"name": "r²SCAN, with Löwdin's projections of the states", "program": "our DFT code", "known_error": "In our tests on 61 crystals, our DFT code and VASP agreed within 0.05 eV on a centre and 1 point on a share nine times in ten, but another choice of orbitals often changes a share by 10 to 60% of itself, and typically moves a centre by 0.1 eV, or by 0.3 for an early metal's d and 0.7 for a metal's p."}, "notes": ["Our DFT code projects the states on free atoms' orbitals, made orthogonal by Löwdin's method, and our own script averages over energy, so counts and shares are approximate.", "A shell's centre is the mean energy of the middle 80% of its filled states, over all its element's atoms, and its marks are the means around their 10% and 90% points. Its count includes its share of the bonds, so a formally empty shell has one too.", "Energies are from the Fermi level, and states are counted down to −12 eV, or −17 for Sn 5s and Sn 5p. A shell may have gaps between its marks, so its centre is a mean and needn't be a level. Weight in a distant band can pull a mark far out, and the centre too.", "Densities of states are of both spins, and are converged to about 5%, except beside narrow peaks and in dips. Those at the Fermi level are averaged over about 0.1 eV, so beside a steep edge they take in its tail.", "The rest of the states lies in shells that aren't named, such as most elements' outer s, or in no orbital, as between the atoms. Most metals' empty p shells aren't projected on, so their neighbours' counts and shares take in part of that weight.", "These states are calculated without spin–orbit coupling, which would split Sn 5p."], "structure": {"cell": {"a": 6.396, "c": 11.631}, "sites": [["Ru", "4a", 0, 0, 0.25], ["Rh", "4c", 0, 0, 0], ["Sn", "16l", 0.1624, 0.6624, 0.1301]], "relaxed_in": "r²SCAN", "starting_structure": "a calculated one from the Open Quantum Materials Database"}, "values": {"filled_shells": {"Ru 4d": {"electrons_per_atom": 7.6, "centre_eV": -2.27, "lower_mark_eV": -4.9, "upper_mark_eV": -0.7}, "Rh 4d": {"electrons_per_atom": 8.5, "centre_eV": -2.47, "lower_mark_eV": -4.6, "upper_mark_eV": -0.9}, "Sn 5s": {"electrons_per_atom": 1.4, "centre_eV": -7.49, "lower_mark_eV": -10.4, "upper_mark_eV": -2.7}, "Sn 5p": {"electrons_per_atom": 2.5, "centre_eV": -3.69, "lower_mark_eV": -8.4, "upper_mark_eV": -0.8}}, "states_at_the_fermi_level_per_eV_per_atom": 0.43, "mean_states_per_eV_per_atom_in_ranges_from_the_fermi_level": {"−1.5 to 0 eV": 0.79, "−0.3 to 0 eV": 0.49, "0 to 0.3 eV": 0.38, "0 to 1.5 eV": 0.36}, "shares_at_the_fermi_level_percent": {"Sn 5p": 41, "Ru 4d": 25, "Rh 4d": 19, "Sn 5s": 10, "the rest": 5}, "states_at_the_fermi_level_per_eV_per_atom_of_its_element": {"Ru 4d": 0.66, "Rh 4d": 0.5, "Sn 5s": 0.063, "Sn 5p": 0.27}}, "ground_state": {"method": "r²SCAN", "program": "our DFT code", "energy_above_hull_meV_per_atom": 80, "magnetic_order": "none"}, "notes_on_the_results": {"notes": ["Within 1.5 eV of the Fermi level the density of states, per eV and atom and averaged over about 0.1 eV, is highest (1.11) at −0.90 eV. It stays above half of that from −1.78 to −0.38 eV, which reaches beyond those 1.5 eV. Within 1.5 eV of the Fermi level it is lowest (0.30) at +1.10 eV."]}, "run_times": {"this_property": ["Our DFT code, r²SCAN single point with density of states (12 atoms, 7×7×7 k-mesh, 12×12×12 k-mesh for the density of states): 22 s on 16 vCPUs (Intel Xeon)."]}}